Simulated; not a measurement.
{"series": "Loss of a proton from Ru(III) with n × 1,2,4-triazole, at a net charge of +3", "what_changes": "the number of ligands, n", "about": "These values are gathered from the members' own records, and the series may have further members that aren't given here. A pair of members is compared in the methods that have both. The methods disagree on it if two put it in opposite orders, each by more than any stated margin, and it's otherwise too close to tell if one is within that margin. Signs are counted likewise. A percentage is null where the mean size is within the margin. Agreement between methods doesn't show that they're right.", "quantities": [{"quantity": "pKa, with 12 outer waters", "methods_and_checks": ["Single points in def2-TZVPD and SMD water, with any CCSD(T) in a local approximation (DLPNO) and near its basis limit, on B3LYP-D4's structures and vibrations of the lowest forms that a learned potential proposed, at 25 °C. Any CCSD(T) has ωB97M-V's outer waters. All methods share their arrangements, which scatter by about 6 kJ/mol a solute, so small differences between members may be chance. Against 183 pKa values of complexes and oxoacids that were measured, or follow from measured constants, ωB97M-V's values with 12 outer waters were 1.6 powers of ten off on average (26% of their mean size), with a mean error of −0.3. The other methods' average misses were: PBE0-D3(BJ) 2.2, r²SCAN-D4 2.6, CCSD(T) 2.1 (on 81). Between like-charged cases that differ only in the ion or the ligand, the 1548 changes were off by 55% of their measured mean size, and 90% of the 1221 of a power of ten or more had the right sign. Within one oxidation state, the 563 changes were off by 80% of their measured mean size, and 85% of the 362 of a power of ten or more had the right sign. The check of ωB97M-V, whose marks were 2 powers of ten, 50% and 85%, was missed. "], "members": [{"member": "n = 1", "note": "[Ru(C₂H₃N₃)(H₂O)₅]³⁺ ⇌ [Ru(C₂H₃N₃)(OH)(H₂O)₄]²⁺ + H⁺.", "ωB97M-V": -1.2, "PBE0-D3(BJ)": -2.7, "r²SCAN-D4": -4.3}, {"member": "n = 2", "note": "[Ru(C₂H₃N₃)₂(H₂O)₄]³⁺ ⇌ [Ru(C₂H₃N₃)₂(OH)(H₂O)₃]²⁺ + H⁺.", "ωB97M-V": 0.2, "PBE0-D3(BJ)": -0.5, "r²SCAN-D4": -2.9}], "agreement": {"margin": 0.5, "all methods": {"on_each_member's_sign": {"agree": 1, "disagree": 0, "too_close_to_tell": 1}, "on_each_pair's_order": {"agree": 1, "disagree": 0}}, "PBE0-D3(BJ) against ωB97M-V": {"on_each_member's_sign": {"agree": 1, "disagree": 0, "too_close_to_tell": 1}, "on_each_pair's_order": {"agree": 1, "disagree": 0}, "mean_difference": -1.1, "mean_absolute_difference_as_percent_of_the_mean_size": 157.1, "mean_absolute_difference_in_changes_between_members_as_percent_of_their_mean_size": 57.1}, "r²SCAN-D4 against ωB97M-V": {"on_each_member's_sign": {"agree": 1, "disagree": 0, "too_close_to_tell": 1}, "on_each_pair's_order": {"agree": 1, "disagree": 0}, "mean_difference": -3.1, "mean_absolute_difference_as_percent_of_the_mean_size": 442.9, "mean_absolute_difference_in_changes_between_members_as_percent_of_their_mean_size": 0.0}}}, {"quantity": "pKa, with no outer waters", "methods_and_checks": ["Single points in def2-TZVPD and SMD water, with any CCSD(T) in a local approximation (DLPNO) and near its basis limit, on B3LYP-D4's structures and vibrations of the lowest forms that a learned potential proposed, at 25 °C. Each species' form was chosen by ωB97M-V, allowing for outer waters, and so needn't be its lowest without them, or in another method. Against 184 pKa values of complexes and oxoacids that were measured, or follow from measured constants, ωB97M-V's values with no outer waters were 3.7 powers of ten off on average (61% of their mean size), with a mean error of −1.6. The other methods' average misses were: PBE0-D3(BJ) 3.7, r²SCAN-D4 3.6, LC-ωPBE-D3(BJ) 3.8, CCSD(T) 4.3 (on 98). Between like-charged cases that differ only in the ion or the ligand, the 1583 changes were off by 91% of their measured mean size, and 87% of the 1256 of a power of ten or more had the right sign. Within one oxidation state, the 564 changes were off by 118% of their measured mean size, and 85% of the 363 of a power of ten or more had the right sign. The check of ωB97M-V, whose marks were 2 powers of ten, 50% and 85%, was missed. "], "members": [{"member": "n = 1", "note": "[Ru(C₂H₃N₃)(H₂O)₅]³⁺ ⇌ [Ru(C₂H₃N₃)(OH)(H₂O)₄]²⁺ + H⁺.", "ωB97M-V": -6.7, "PBE0-D3(BJ)": -4.8, "r²SCAN-D4": -7.1, "LC-ωPBE-D3(BJ)": -3.5}, {"member": "n = 2", "note": "[Ru(C₂H₃N₃)₂(H₂O)₄]³⁺ ⇌ [Ru(C₂H₃N₃)₂(OH)(H₂O)₃]²⁺ + H⁺.", "ωB97M-V": -5.1, "PBE0-D3(BJ)": -3.2, "r²SCAN-D4": -5.7, "LC-ωPBE-D3(BJ)": -2.2}], "agreement": {"margin": 0.5, "all methods": {"on_each_member's_sign": {"agree": 2, "disagree": 0}, "on_each_pair's_order": {"agree": 1, "disagree": 0}}, "PBE0-D3(BJ) against ωB97M-V": {"on_each_member's_sign": {"agree": 2, "disagree": 0}, "on_each_pair's_order": {"agree": 1, "disagree": 0}, "mean_difference": 1.9, "mean_absolute_difference_as_percent_of_the_mean_size": 32.2, "mean_absolute_difference_in_changes_between_members_as_percent_of_their_mean_size": 0.0}, "r²SCAN-D4 against ωB97M-V": {"on_each_member's_sign": {"agree": 2, "disagree": 0}, "on_each_pair's_order": {"agree": 1, "disagree": 0}, "mean_difference": -0.5, "mean_absolute_difference_as_percent_of_the_mean_size": 8.5, "mean_absolute_difference_in_changes_between_members_as_percent_of_their_mean_size": 12.5}, "LC-ωPBE-D3(BJ) against ωB97M-V": {"on_each_member's_sign": {"agree": 2, "disagree": 0}, "on_each_pair's_order": {"agree": 1, "disagree": 0}, "mean_difference": 3.05, "mean_absolute_difference_as_percent_of_the_mean_size": 51.7, "mean_absolute_difference_in_changes_between_members_as_percent_of_their_mean_size": 18.8}}}]}